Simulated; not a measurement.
{"formula": "Sc2Fe3Cu", "space_group": "P6_3/mmc", "property": "magnetocrystalline anisotropy and orbital moments", "method": {"name": "r²SCAN with spin–orbit coupling, in the projected form, by second variation, summed by tetrahedra, without the spins' canting", "program": "dft", "known_error": "On 20 ferromagnetic metals in our tests, given their measured structures and orders, it had the measured easy direction for 16 and the anisotropy constant within a factor of two for 10, but another order can reverse its sign. r²SCAN has no unique form for spins that can tilt. On 60 random magnets with small cells, in the DFT code but with smearing, older PAW data and coarser k-meshes, the spin–orbit part in its multicollinear form, which we trust less, differed from the projected form's by a median of 21%, and had the other sign for 6."}, "notes": ["The anisotropy field is 2K/M, the magnetic hardness is √(K/μ₀M²), and the bound on the energy product is for a coercivity as large as that field.", "The anisotropy is for 0 K, and includes the dipolar energy. We haven't tested the orbital moments against measurements.", "The remaining notes are on the crystal's structure and ground state.", "r²SCAN puts the magnetic metals Cr, Fe and Co too low in energy beside many of their compounds, so one that has been made can seem unstable, most of all where that element is among its competing phases.", "r²SCAN can give a metal moments that are too large, or that the real one lacks, and can choose the wrong order."], "values": {"anisotropy_constant_MJ_per_m3": 0.68, "anisotropy_energy_meV_per_magnetic_atom": 0.13, "easy_axis": "c", "direction_is_clear_of_the_k_point_error": true, "anisotropy_field_T": 2.3, "magnetic_hardness_parameter": 1.25, "bound_on_the_energy_product_kJ_per_m3": 109, "spin_magnetisation_T": 0.74, "orbital_moments_μB": {"spins along c": {"Sc": -0.001, "Fe": 0.054, "Cu": 0.012}, "spins along a": {"Sc": -0.005, "Fe": 0.045, "Cu": 0.015}}}, "structure": {"cell": {"a": 4.957, "c": 8.315}, "sites": [["Sc", "4f", "1/3", "2/3", 0.0638], ["Fe", "6h", 0.83, 0.66, 0.25], ["Cu", "2a", 0, 0, 0]], "relaxed_in": "r²SCAN", "starting_structure": "a calculated one from the Alexandria database"}, "ground_state": {"method": "r²SCAN", "program": "dft", "energy_above_hull_meV_per_atom": 66, "magnetic_order": "ferrimagnetic"}, "notes_on_the_results": {"notes": ["Spin–orbit coupling is added to the collinear state by second variation. In r²SCAN the spin moments within atomic spheres are Sc −0.55, Fe 2.57, Cu 0.08 μB. The magnetic atoms are taken to be those of Fe.", "The easy axis is c. Spins at right angles to it, along a, cost 0.126 meV per magnetic atom more, so K = 0.68 MJ/m³, to within about 0.01 from the k-points and how they are summed.", "In meV per magnetic atom, the energy along a less that along c is made of +0.189 from spin–orbit coupling in second variation with smearing, +0.001 from removing the smearing and −0.065 from the dipolar fields between the atoms (without a sample's shape). Half the change in each element's spin–orbit energy is Sc +0.005, Fe +0.205, Cu −0.022. That splits what two elements cause together equally between them, and would add up to the first part if second order were exact.", "Orbital moments are means over a site's atoms, projected on orthogonalised (Löwdin) atomic orbitals, in second variation, and positive where parallel to the atom's spin.", "The dipolar part is summed over the spin density of the run without spin–orbit coupling. It leaves out each atom's field on itself, taking an atom to be all the points that lie nearest to it. With touching spheres as the atoms, it would be −0.064 meV per magnetic atom, in place of −0.065.", "In its projected form, r²SCAN sees the spin density only along the direction that is being tested, so a tilt of the spins away from that direction has no exchange field. Symmetry lets the spins cant when they lie along some of these directions. The projected form leaves out the energy of that canting, which can exceed the whole anisotropy, and reverse its sign.", "The finest k-mesh has 2,560 points. The directions' energies are summed on it by tetrahedra, which have no smearing but converge more slowly with the k-mesh. The density, the spin and orbital moments and the elements' shares have a Gaussian smearing of 0.1 eV. The PAW data and the cutoff, of 561 eV, are the defaults of the DFT code."]}, "run_times": {"this_property": ["r²SCAN single point (12 atoms, 320 k-points, spin-polarised): 58 s on 4 vCPUs (Intel Xeon).", "NumPy and SciPy, dipolar sum over the spin density: 13 s on 4 vCPUs (Intel Xeon).", "r²SCAN single point with force-theorem magnetic anisotropy, continued from the converged state (12 atoms, 320 k-points, 2,560-point k-mesh for the non-self-consistent bands, spin-polarised): 9.3 min on 4 vCPUs (Intel Xeon).", "Together these used 42 vCPU-minutes."]}}